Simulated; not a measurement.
{"formula": "NbCoAl5", "space_group": "P4/mmm", "property": "orbital make-up of the electronic states", "method": {"name": "r²SCAN, with Löwdin's projections of the states", "program": "our DFT code", "known_error": "In our tests on 61 crystals, our DFT code and VASP agreed within 0.05 eV on a centre and 1 point on a share nine times in ten, but another choice of orbitals often changes a share by 10 to 60% of itself, and typically moves a centre by 0.1 eV, or by 0.3 for an early metal's d and 0.7 for a metal's p."}, "notes": ["Our DFT code projects the states on free atoms' orbitals, made orthogonal by Löwdin's method, and our own script averages over energy, so counts and shares are approximate.", "A shell's centre is the mean energy of the middle 80% of its filled states, over all its element's atoms, and its marks are the means around their 10% and 90% points. Its count includes its share of the bonds, so a formally empty shell has one too.", "Energies are from the Fermi level, and states are counted down to −12 eV, or −17 for Nb 4d and Al 3p. A shell may have gaps between its marks, so its centre is a mean and needn't be a level. Weight in a distant band can pull a mark far out, and the centre too.", "Densities of states are of both spins, and are converged to about 5%, except beside narrow peaks and in dips. Those at the Fermi level are averaged over about 0.1 eV, so beside a steep edge they take in its tail.", "The rest of the states lies in shells that aren't named, such as most elements' outer s, or in no orbital, as between the atoms. Most metals' empty p shells aren't projected on, so their neighbours' counts and shares take in part of that weight.", "The remaining notes are on the crystal's structure and ground state.", "r²SCAN puts the magnetic metals Cr, Fe and Co too low in energy beside many of their compounds, so one that has been made can seem unstable, most of all where that element is among its competing phases."], "structure": {"cell": {"a": 4.037, "c": 6.52}, "sites": [["Nb", "1a", 0, 0, 0], ["Co", "1b", 0, 0, 0.5], ["Al", "1c", 0.5, 0.5, 0], ["Al", "4i", 0, 0.5, 0.3013]], "relaxed_in": "r²SCAN", "starting_structure": "a calculated one from the Alexandria database"}, "values": {"filled_shells": {"Nb 4d": {"electrons_per_atom": 4.7, "centre_eV": -2.87, "lower_mark_eV": -6.0, "upper_mark_eV": -0.6}, "Co 3d": {"electrons_per_atom": 8.2, "centre_eV": -2.19, "lower_mark_eV": -3.7, "upper_mark_eV": -1.0}, "Al 3p": {"electrons_per_atom": 2.1, "centre_eV": -4.18, "lower_mark_eV": -8.2, "upper_mark_eV": -1.2}}, "states_at_the_fermi_level_per_eV_per_atom": 0.43, "mean_states_per_eV_per_atom_in_ranges_from_the_fermi_level": {"−1.5 to 0 eV": 0.42, "−0.3 to 0 eV": 0.4, "0 to 0.3 eV": 0.44, "0 to 1.5 eV": 0.53}, "shares_at_the_fermi_level_percent": {"Nb 4d": 37, "Al 3p": 34, "Co 3d": 15, "the rest": 13}, "states_at_the_fermi_level_per_eV_per_atom_of_its_element": {"Nb 4d": 1.13, "Co 3d": 0.46, "Al 3p": 0.21}}, "ground_state": {"method": "r²SCAN", "program": "our DFT code", "energy_above_hull_meV_per_atom": 93, "magnetic_order": "none"}, "notes_on_the_results": {"notes": ["Within 1.5 eV of the Fermi level the density of states, per eV and atom and averaged over about 0.1 eV, is highest (0.66) at +1.10 eV. Within 1.5 eV of the Fermi level it is lowest (0.30) at −0.65 eV."]}, "run_times": {"this_property": ["Our DFT code, r²SCAN single point with density of states (7 atoms, 486 k-points, 2,560-point k-mesh for the density of states): 31 s on 4 vCPUs (Intel Xeon)."]}}